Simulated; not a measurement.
{"formula": "Ag2FeGeSe4", "space_group": "Pmn2_1", "property": "lattice thermal conductivity", "of": {"temperature_K": 300}, "method": {"name": "the phonons' Boltzmann equation with three-phonon, four-phonon and isotope scattering but none by spins, and wave-like tunnelling between branches, on forces from r²SCAN", "program": "The DFT code, phono3py 4.13 and FourPhonon 1.3, with our own scripts for the force constants", "known_error": "In our test of r²SCAN near 300 K on 7 crystals with such strongly damped phonons, it was typically a factor of 1.4 from the measured value, and mostly too low. None of those was a metal or a magnet, or held hydrogen."}, "notes": ["The crystal is taken as perfectly ordered, and any mixing of its elements on one kind of site, as in a solid solution, would usually lower the conductivity, and greatly if their masses differ widely.", "The conductivity is a mean over directions, for the perfect lattice as it is at 0 K, whether or not that survives to this temperature.", "The force constants were fitted to the forces in 46 randomly displaced supercells, with Born charges found by perturbation theory with PBEsol+U, on the crystal as relaxed in that, with a U of 3.5 eV on Fe.", "The strongest bonds set the cubic forces' share, which says little of a loosely held atom.", "The carriers' medians are weighted by the heat that each mode carries, and that of the free path needn't be the product of the other two. These medians follow whichever modes still carry the heat, so more scattering can raise them.", "Branches are counted from the lowest at each wavevector.", "The phonons' mesh has 441 wavevectors, and a listed mode's share of the heat is that of all its equivalent wavevectors together. The modes nearest Γ also stand for the longer waves that the mesh misses, so their shares, and those of the lowest frequencies, depend on the mesh. The four-phonon rates are sampled at random, so the lifetime and share of a mode that is scattered mostly that way can be far off.", "Tunnelling between branches is in the conductivity, and is left out of the shares of the heat and of the medians.", "An element's sites are numbered in the order in which the structure lists them.", "The heat capacity and the diffusivity too are the vibrations' alone.", "Wavevectors q are in the reciprocal axes of the conventional cell.", "The remaining notes are on the crystal's structure and ground state.", "r²SCAN can choose the wrong magnetic order, or give one to a crystal that really has none."], "caution": "Some of these results are doubtful; see the notes after them.", "structure": {"cell": {"a": 7.962, "b": 7.293, "c": 6.824}, "sites": [["Ag", "4b", 0.2431, 0.1775, 0], ["Fe", "2a", 0, 0.3468, 0.4731], ["Ge", "2a", 0, 0.6626, 0.9816], ["Se", "2a", 0, 0.3674, 0.8316], ["Se", "2a", 0, 0.6487, 0.3323], ["Se", "4b", 0.2526, 0.1713, 0.3828]], "relaxed_in": "r²SCAN", "starting_structure": "a calculated one from the Materials Cloud three-dimensional crystals database, as copied in the data set Massive Atomic Diversity"}, "values": {"conductivity_W_per_m_K": 0.92, "conductivity_by_axis_W_per_m_K": {"a": 1.1, "b": 0.73, "c": 0.99}, "isotopically_pure_conductivity_W_per_m_K": 0.93, "conductivity_in_100_nm_grains_W_per_m_K": 0.64, "conductivity_by_axis_within_one_100_nm_grain_W_per_m_K": {"a": 0.77, "b": 0.49, "c": 0.67}, "frequency_below_which_heat_is_carried_in_100_nm_grains_cm-1": {"50%": 27, "90%": 92}, "percent_of_heat_by_the_lowest_three_branches_in_100_nm_grains": 57, "lattice_thermal_diffusivity_mm2_per_s": 0.58, "isochoric_heat_capacity_MJ_per_m3_K": 1.6, "heat_carriers": {"median_free_path_nm": 45, "median_speed_km_per_s": 1.5, "median_lifetime_ps": 25, "percent_of_heat_capacity_that_carries_half_the_heat": 0.35}, "frequency_below_which_heat_is_carried_cm-1": {"50%": 22, "90%": 78}, "percent_of_heat_by_frequency_cm-1": {"0 to 10": 16, "10 to 20": 28, "20 to 30": 28, "30 to 40": 4, "40 to 50": 4, "50 to 60": 5, "60 to 70": 4, "70 to 80": 2, "80 to 90": 2, "90 to 100": 3, "over 100": 5}, "percent_of_heat_by_branch": {"1": 30, "2": 28, "3": 13, "4": 3, "5": 1, "6": 1, "7 to 48": 24}, "modes_that_carry_the_most_heat": [{"branch": 3, "at": "q = (0, 1/7, 0)", "equivalent_wavevectors": 2, "frequency_cm-1": 23, "speed_km_per_s": 3.4, "lifetime_ps": 32, "percent_of_heat": 4.6}, {"branch": 1, "at": "q = (0, 0, 1/9)", "equivalent_wavevectors": 2, "frequency_cm-1": 8, "speed_km_per_s": 1.4, "lifetime_ps": 240, "percent_of_heat": 4.5}, {"branch": 2, "at": "q = (1/7, 0, 0)", "equivalent_wavevectors": 2, "frequency_cm-1": 9, "speed_km_per_s": 1.5, "lifetime_ps": 180, "percent_of_heat": 4.1}, {"branch": 2, "at": "q = (0, 1/7, 1/9)", "equivalent_wavevectors": 4, "frequency_cm-1": 15, "speed_km_per_s": 1.8, "lifetime_ps": 60, "percent_of_heat": 3.6}, {"branch": 1, "at": "q = (1/7, 0, 0)", "equivalent_wavevectors": 2, "frequency_cm-1": 9, "speed_km_per_s": 1.5, "lifetime_ps": 130, "percent_of_heat": 3.5}, {"branch": 3, "at": "q = (0, 0, 1/9)", "equivalent_wavevectors": 2, "frequency_cm-1": 22, "speed_km_per_s": 3.7, "lifetime_ps": 26, "percent_of_heat": 3.4}, {"branch": 1, "at": "q = (1/7, 0, 1/9)", "equivalent_wavevectors": 4, "frequency_cm-1": 12, "speed_km_per_s": 1.6, "lifetime_ps": 64, "percent_of_heat": 2.8}, {"branch": 2, "at": "q = (1/7, 1/7, 1/9)", "equivalent_wavevectors": 8, "frequency_cm-1": 18, "speed_km_per_s": 1.5, "lifetime_ps": 33, "percent_of_heat": 2.7}], "heat_capacity_weighted_anharmonic_linewidth_percent_of_frequency": 4.7, "cubic_forces_at_classical_thermal_displacements_percent_of_harmonic": 24, "four_phonon_percent_of_heat_carrying_phonons_scattering": 21, "tunnelling_percent_of_conductivity": 13}, "ground_state": {"method": "r²SCAN", "program": "dft", "energy_above_hull_meV_per_atom": 19, "magnetic_order": "antiferromagnetic"}, "notes_on_the_results": {"notes": ["Those differ slightly, which adds to the error of any difference between the runs, and can by itself fail a check.", "The forces are those of the antiferromagnetic state that was calculated, at 0 K. Its spins then have less symmetry than the crystal, so the fit averages the force constants over their domains, and misses the harmonic forces by 0.9%. Heat that the spins carry is left out, and so is their scattering of phonons. That scattering would lower the lattice's part, above all where the spins are disordered. In our test at 300 K, MnF₂, MnO and MnTe, and NiO and Fe₂O₃ with a U, came out at 0.7 to 1.4 times their measured conductivities, but Cr₂O₃ at 3.4 times.", "The conductivity would be 26% higher without four-phonon scattering, and unchanged in the relaxation-time approximation.", "Our own correction for the longest sound waves, which phono3py's mesh samples poorly, gives 17% of the conductivity.", "The grains' walls are taken to scatter every phonon. The conductivity in grains includes 0.12 W/(m K) of tunnelling, which was calculated again with the walls' scattering added to the modes' widths. The values by axis within one grain include tunnelling.", "Tunnelling isn't calculated again for the mean values without four-phonon scattering and with one isotope of each element, but is held at 0.12 W/(m K).", "By the fitted force constants, the lowest optical mode at Γ is 29 cm⁻¹, moving the atoms mostly along a, with 71% of its kinetic energy on Ag and 29% on Se (14% on Se1 and 13% on Se2); and the lowest mode of the waves that double the cell, at q = (0, 1/2, 0), is 21 cm⁻¹, moving the atoms mostly along a, with 43% of its kinetic energy on Se (19% on Se3 and 12% on Se1) and 41% on Ag. Under 40 cm⁻¹ the fit can be off by tens of cm⁻¹, and can hide a weak instability. A mode can be low because its atoms are heavy, so these shares needn't show which atom is held most loosely.", "At 300 K its phonons are strongly damped. Heat then also shifts their frequencies, which is left out, and can change the value by a third or more.", "A separate calculation of its harmonic spectrum, by frozen waves, found no imaginary mode at its own wavevectors.", "The remaining notes are on the crystal's structure and ground state.", "Without a U, the gap in r²SCAN of a compound with moments on an open d shell can be several times too narrow."]}, "run_times": {"this_property": ["Drawing of randomly displaced supercells: 3 s on 4 vCPUs (AMD EPYC).", "r²SCAN single point, 50 runs (spin-polarised): from 76 s (160 atoms, 1 k-point) to 7.3 min (160 atoms, 2×2×2 k-mesh) on 16 vCPUs (AMD EPYC), summing to 2.0 h.", "PBEsol+U single point, 2 runs (32 atoms, 16 k-points, spin-polarised): 69 to 73 s each on 4 vCPUs (AMD EPYC).", "PBEsol+U single point, 2 runs (32 atoms, spin-polarised): 64 s (54 k-points) and 71 s (64 k-points) on 16 vCPUs (AMD EPYC).", "PBEsol+U search for the lowest filling of the orbitals (32 atoms, 4 k-points, spin-polarised, light settings): 79 s on 16 vCPUs (AMD EPYC).", "PBEsol+U relaxation (32 atoms, 24 k-points, spin-polarised, 6 steps): 84 s on 16 vCPUs (AMD EPYC).", "PBEsol+U single point with band energies, 2 runs (32 atoms, 54 k-points, spin-polarised): 1.8 min (bands at 5 k-points) and 3.9 min (bands at 84 k-points) on 16 vCPUs (AMD EPYC).", "PBEsol+U DFPT permittivity and Born charges with their ground state (32 atoms, 54 k-points, spin-polarised): 5.9 h on 32 vCPUs (Intel Xeon).", "PBEsol+U DFPT permittivity and Born charges with their ground state (32 atoms, 210 k-points, further k-points of its own for the field's response, spin-polarised): 1.9 h on 32 vCPUs (AMD EPYC).", "phono3py and FourPhonon, phonon Boltzmann transport with three-phonon scattering and randomly sampled four-phonon processes, after a fit of force constants to given forces (16 atoms, 441 three-phonon q-points): 3.0 min on 16 vCPUs (AMD EPYC).", "Together these used 285 vCPU-hours."]}}